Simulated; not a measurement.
{"formula": "Nb3V8Ru", "space_group": "R3m", "property": "Mössbauer parameters", "of": {"nucleus": "99Ru"}, "method": {"name": "r²SCAN", "program": "dft", "known_error": "In our tests its isomer shifts missed 11 measured ones by 0.06 mm/s on average, of a range of 1.9."}, "notes": ["The parameters are for atoms at rest. Velocities are for the γ ray of 89.4 keV. The coupling is eQVzz, for the excited level's tabulated quadrupole moment Q of +231 mb (Stone, IAEA, INDC(NDS)-0833, 2021).", "The isomer shift is against Ru metal, from the density at the nucleus by a straight line that is fitted to the measured shifts of 11 sites. Four of those are complex ions, which we calculated in salts of our own choice. We haven't compared this nucleus's calculated couplings with measured ones."], "structure": {"cell": {"a": 5.005, "c": 24.343}, "sites": [["Nb", "3a", 0, 0, 0], ["Nb", "3a", 0, 0, 0.1252], ["Nb", "3a", 0, 0, 0.5004], ["V", "3a", 0, 0, 0.312], ["V", "3a", 0, 0, 0.8136], ["V", "9b", 0.1671, 0.8329, 0.3944], ["V", "9b", 0.1664, 0.8336, 0.8975], ["Ru", "3a", 0, 0, 0.625]], "relaxed_in": "r²SCAN", "starting_structure": "a calculated one from the Alexandria database"}, "values": {"sites": {"Ru": {"isomer_shift_mm_per_s": -0.06, "quadrupole_coupling_mm_per_s": -0.09, "Vzz_1e21_V_per_m2": -1.21, "asymmetry": 0, "Vzz_axis": "along c (towards a neighbouring Nb)"}}}, "ground_state": {"method": "r²SCAN", "program": "dft", "energy_above_hull_meV_per_atom": 91, "magnetic_order": "none"}, "notes_on_the_results": {"notes": ["By Löwdin's projections, Ru's d orbitals hold 7.24 electrons, and dxy + dx²−y² − (dxz + dyz)/2 − dz² is −0.02, with z along the axis of Vzz. These counts move charge from anions to cations, so they compare only between sites with like neighbours, and to about 0.03 electron. A positive imbalance makes Vzz more positive, but uneven p orbitals, which aren't counted, often outweigh it."]}, "run_times": {"this_property": ["r²SCAN single point with electric field gradients (12 atoms, 1,323 k-points): 31 s on 16 vCPUs (Intel Xeon).", "r²SCAN single point with electric field gradients (12 atoms, 500 k-points): 24 s on 4 vCPUs (AMD EPYC).", "r²SCAN single point (12 atoms, 500 k-points): 90 s on 4 vCPUs (Intel Xeon).", "Together these used 16 vCPU-minutes."]}}